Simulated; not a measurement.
{"formula": "SnBiAs", "space_group": "C2/m", "property": "Mössbauer parameters", "of": {"nucleus": "119Sn"}, "method": {"name": "r²SCAN+rVV10", "program": "dft", "known_error": "In our tests its isomer shifts missed 27 measured ones by 0.12 mm/s on average, and its splittings were typically a quarter off, and too large for tin(II)."}, "notes": ["The parameters are for atoms at rest. Velocities are for the γ ray of 23.87 keV. The splitting has the sign of eQVzz, for the excited level's tabulated quadrupole moment Q of −132 mb (Stone, IAEA, INDC(NDS)-0833, 2021).", "The isomer shift is against CaSnO₃ or SnO₂, from the density at the nucleus by a straight line that is fitted to the measured shifts of 27 sites. How well it ranks similar crystals hasn't been tested.", "Spin–orbit coupling is left out, which can move the gradients at and beside Sn and Bi. In our tests it moved some heavy elements' by next to nothing, and Bi's in Bi₂Se₃ by over half."], "values": {"sites": {"Sn": {"isomer_shift_mm_per_s": 2.31, "quadrupole_splitting_mm_per_s": 0.1, "Vzz_1e21_V_per_m2": -1.12, "asymmetry": 0.61, "Vzz_axis": "at 50° to its shortest bond (to As)"}}}, "structure": {"cell": {"a": 7.031, "b": 4.023, "c": 12.209, "beta": 85.85}, "sites": [["Sn", "4i", 0.1817, 0, 0.4014], ["Bi", "4i", 0.1522, 0, 0.0813], ["As", "4i", 0.5271, 0, 0.2905]], "relaxed_in": "r²SCAN+rVV10", "starting_structure": "a calculated one from the Alexandria database"}, "ground_state": {"method": "r²SCAN+rVV10", "program": "dft", "energy_above_hull_meV_per_atom": 95, "magnetic_order": "none"}, "notes_on_the_results": {"notes": ["By Löwdin's projections, Sn's valence shell holds 1.50 s and 2.29 p electrons, of which the p orbital along the axis of Vzz holds 0.80 electrons, and the two across it 0.75 each on average. These counts move charge from anions to cations, so they compare only between sites with like neighbours, and to about 0.03 electron. In our tests an imbalance of under 0.2 electron followed the gradient poorly. In a few test crystals an s electron was worth about +3.6 mm/s of shift, and a p electron −0.4."]}, "run_times": {"this_property": ["r²SCAN+rVV10 single point with electric field gradients, 2 runs (6 atoms): 15 s (1,280 k-points) and 31 s (2,400 k-points) on 16 vCPUs (Intel Xeon).", "r²SCAN+rVV10 single point (6 atoms, 540 k-points): 9 s on 16 vCPUs (AMD EPYC).", "Together these used 15 vCPU-minutes."]}}